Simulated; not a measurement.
{"material": "amorphous SiO₂/largely crystalline HfO₂ with an oxide layer of Y, at 3.6×10¹⁴ cations/cm²", "family": "thinner and thicker dipole layers between amorphous silica and largely crystalline hafnia", "design": {"dopant": "Y", "codopant": null, "share": 50, "cations": 4}, "added_cations_1e14_per_cm2": {"Y": 3.63}, "method": "Learned potentials made this structure. NEP89 quenched the two films, and PET-MAD relaxed them, and then, with every mass set to 25 u, melted the middle of the stack at 5000 K, held it at 3200 K for 4.5 ps, cooled it to 1400 K in 9 ps and then to 100 K, and relaxed it. r²SCAN at 500 eV (PAW, Γ point, dipole correction) then relaxed it for up to 12 steps, towards 0.12 eV/Å. Atoms tagged 0 stayed where the potentials put them, and those tagged 2 moved as one body. The undoped stacks' and crystalline oxides' values were calculated beforehand in the DFT code, with the same PAW files. A threshold shift is the vacuum step of a blank, which is the same stack with a layer of HfO₂, less this stack's. The blank's layer has as many cations as this one. What HSE06 adds to the blank is taken from a blank with eight. No cell was tested for whether bonds still join the silica to the hafnia.", "check_against_measurements": "At this dose the method failed its check. With La, Al and Y, mean shifts from the blank were 0.165 V off, where predicting no shift gives 0.166, though the three came out in the measured order. From the stack with no layer, which wasn't the check's zero, they were 0.05 V off. The measured values were interpolated or scaled from other doses, and the other elements and quantities are unchecked at this one. Measured with Y alone, in other stacks: −0.14 V for 0.1 nm of its oxide, and −0.22 V for 0.7 nm (Zheng et al., IEEE Transactions on Electron Devices, 2022).", "limits": "There is no silicon channel, gate metal or fixed charge, and the layer was put at the interface by hand. The potentials have no explicit long-range electrostatics. PET-MAD's energies favour large dipoles more than r²SCAN's do, so it probably exaggerates differences between layers. The slab's free faces can set its gap. The melt's height is fixed by an assumed volume for each oxide, which the added thickness mostly repeats.", "note": "This is one small glass. Its step scatters from glass to glass by 0.6 to 1.2 V, depending on the layer, so only the mean of many is a prediction. A state's shares are as the DFT code divides it among the atoms, and another division would give other shares.", "zero_of_the_shifts": "The blank only adds HfO₂ to HfO₂, which should shift nothing, yet its vacuum step lies 0.21 ± 0.05 V from that of the stack with no layer, for an unknown cause. So the zero of these shifts is unsure by about that much, and those from the blank were mostly more negative than the measured ones. This layer's mean shift is negative from the blank and positive from the stack with no layer, so the calculation doesn't show which way it moves a threshold.", "threshold_shift_of_all_cells_V": {"mean": -0.165, "standard_error": 0.071, "cells": 128, "mean_from_the_stack_with_no_layer": 0.048}, "r2SCAN": {"vacuum_step_hafnia_less_silica_eV": -1.915, "slab_gap_eV": 4.161, "highest_filled_state_shares": {"Si": 0.04, "O": 0.95, "Hf": 0.01, "Y": 0.01}, "lowest_empty_state_shares": {"Si": 0.0, "O": 0.39, "Hf": 0.61, "Y": 0.0}, "threshold_shift_V": 0.052, "largest_force_left_eV_per_angstrom": 0.081, "dopants": {"Y": {"effective_coordination_number": 4.93, "oxygen_bond_angstrom": 2.251, "share_of_its_oxygens_on_Si": 0.53, "share_of_its_oxygens_on_Hf": 0.63}}, "Si_O_Si_bridges": 44, "oxygens_on_one_Si": 8, "O_O_bonds": 0}, "structure_from_the_learned_potentials": {"cell_angstrom": [10.5, 10.5, 28.0], "elements": "Si O Si O O O O O O Si O O O O Si Si O Si O Si O O O O Si O Si Si O O Si O O Si Si Si O O O Si O Si O O O Si Si Si Si O O O O O O O O O O O Si Si O O Si O O Si O O O O Hf O O O O O O O O O O O Hf Hf Hf O Hf O O O O O Hf Hf O O Hf O Hf O O O Hf O O O O Hf Hf O O Hf O O O O Hf Hf O O Hf Hf O O Hf O O Hf O O O Hf Hf O O O Hf O Hf O Hf O O Y O O O O Y Y O Y", "tags": "1110101011001010111000011000011000001001101011011110011011100010000111001111212221121112122211122121222212112221222121112112111221111221122122221111111111", "positions_angstrom": [[6.047, 9.968, 10.92], [0.052, 0.993, 10.627], [2.648, 8.355, 11.894], [9.895, 1.526, 6.355], [6.588, 2.247, 12.543], [2.95, 8.216, 5.633], [3.771, 7.759, 12.858], [3.954, 6.67, 9.058], [9.201, 2.303, 12.392], [10.162, 0.974, 12.22], [7.539, 0.433, 5.587], [5.524, 9.154, 5.558], [1.406, 7.274, 11.923], [8.316, 4.594, 7.999], [7.891, 9.916, 13.521], [4.426, 3.384, 8.881], [2.338, 2.095, 10.577], [7.249, 4.397, 9.206], [0.848, 1.224, 13.319], [0.412, 2.685, 6.898], [1.203, 8.597, 7.544], [1.874, 0.763, 8.523], [1.94, 2.366, 6.482], [7.318, 5.68, 10.207], [8.092, 5.898, 11.634], [10.326, 4.081, 6.333], [7.068, 9.426, 6.028], [8.041, 10.284, 8.628], [0.317, 2.795, 8.527], [5.539, 8.607, 10.197], [1.87, 0.036, 13.955], [9.375, 7.399, 7.579], [2.1, 6.208, 7.128], [9.219, 7.242, 5.961], [4.06, 9.236, 6.288], [2.875, 1.327, 7.333], [3.378, 0.158, 14.663], [3.12, 4.274, 8.553], [8.546, 5.795, 5.636], [7.77, 2.96, 11.793], [6.512, 9.87, 12.534], [1.636, 7.568, 6.355], [7.411, 6.93, 12.615], [5.764, 4.244, 8.528], [7.675, 3.133, 10.185], [3.844, 1.894, 11.227], [8.265, 1.59, 6.464], [4.206, 8.249, 9.331], [0.485, 6.788, 10.686], [4.652, 3.057, 10.436], [7.445, 10.317, 10.136], [0.289, 7.352, 5.428], [3.415, 0.221, 6.289], [9.694, 6.043, 11.295], [2.989, 8.688, 10.324], [9.588, 9.929, 8.292], [8.052, 4.443, 12.446], [4.785, 0.508, 10.922], [9.223, 10.176, 12.616], [7.849, 1.303, 8.042], [10.303, 8.498, 8.342], [2.657, 5.803, 8.602], [1.413, 5.923, 9.662], [7.112, 9.356, 7.66], [8.732, 4.411, 6.455], [4.313, 8.902, 7.839], [8.168, 8.371, 5.427], [1.096, 1.715, 9.586], [2.072, 9.721, 12.549], [10.452, 8.092, 9.882], [4.19, 2.051, 7.978], [7.878, 3.098, 5.962], [4.126, 9.905, 16.775], [7.745, 0.706, 18.831], [0.871, 6.014, 18.888], [2.473, 6.084, 16.787], [0.755, 4.335, 22.572], [2.425, 0.617, 17.039], [4.256, 4.335, 22.572], [0.756, 9.584, 22.573], [9.508, 1.926, 20.563], [4.266, 1.115, 18.857], [5.919, 0.531, 16.72], [7.756, 9.583, 22.572], [7.929, 9.922, 16.442], [4.348, 4.952, 16.898], [5.958, 7.404, 18.509], [4.258, 9.584, 22.572], [2.517, 7.401, 18.423], [6.007, 9.901, 20.753], [6.005, 1.928, 20.563], [9.508, 9.9, 20.752], [0.817, 8.509, 18.666], [9.526, 8.564, 16.898], [0.939, 4.693, 17.039], [2.506, 8.433, 22.143], [4.253, 7.143, 22.51], [0.568, 4.334, 15.183], [9.507, 3.184, 22.145], [0.581, 3.176, 18.329], [4.257, 5.768, 21.042], [7.759, 4.334, 22.573], [7.759, 7.142, 22.513], [4.258, 1.894, 22.519], [9.643, 7.227, 18.416], [2.506, 4.653, 20.754], [7.168, 8.721, 17.832], [4.296, 8.641, 18.448], [9.507, 4.648, 20.75], [6.007, 3.183, 22.146], [9.507, 8.433, 22.144], [5.756, 3.495, 17.166], [0.757, 7.142, 22.517], [4.258, 0.522, 21.047], [2.501, 7.179, 20.559], [4.22, 5.987, 18.811], [0.757, 1.893, 22.518], [2.445, 8.592, 16.718], [7.709, 4.689, 17.263], [0.702, 9.846, 17.068], [2.508, 1.931, 20.564], [6.127, 6.134, 16.972], [9.368, 2.023, 18.334], [2.507, 3.185, 22.147], [0.664, 0.717, 18.892], [0.93, 9.765, 15.015], [2.331, 1.976, 18.455], [6.008, 4.651, 20.754], [6.008, 7.177, 20.561], [6.133, 1.885, 18.388], [7.776, 6.184, 18.924], [8.87, 3.086, 16.6], [7.729, 3.263, 18.791], [7.758, 0.518, 21.045], [0.756, 5.77, 21.043], [9.533, 0.599, 16.825], [7.709, 5.04, 15.215], [7.757, 1.892, 22.515], [0.758, 0.521, 21.046], [9.582, 5.663, 17.172], [7.759, 5.768, 21.043], [9.51, 7.176, 20.561], [6.007, 8.434, 22.143], [2.508, 9.905, 20.755], [7.596, 0.63, 14.584], [5.349, 1.098, 13.878], [2.889, 3.571, 17.334], [4.914, 8.467, 15.593], [7.843, 8.727, 14.659], [4.465, 5.659, 15.038], [3.128, 7.379, 14.892], [6.493, 6.772, 14.602], [3.789, 2.034, 12.795], [9.207, 3.626, 14.519]]}, "structure_after_r2SCAN": {"cell_angstrom": [10.5, 10.5, 28.0], "elements": "Si O Si O O O O O O Si O O O O Si Si O Si O Si O O O O Si O Si Si O O Si O O Si Si Si O O O Si O Si O O O Si Si Si Si O O O O O O O O O O O Si Si O O Si O O Si O O O O Hf O O O O O O O O O O O Hf Hf Hf O Hf O O O O O Hf Hf O O Hf O Hf O O O Hf O O O O Hf Hf O O Hf O O O O Hf Hf O O Hf Hf O O Hf O O Hf O O O Hf Hf O O O Hf O Hf O Hf O O Y O O O O Y Y O Y", "tags": "1110101011001010111000011000011000001001101011011110011011100010000111001111212221121112122211122121222212112221222121112112111221111221122122221111111111", "positions_angstrom": [[5.981, 10.008, 10.874], [0.005, 1.017, 10.562], [2.623, 8.495, 11.742], [9.895, 1.526, 6.355], [6.512, 2.331, 12.49], [2.95, 8.216, 5.633], [3.811, 8.007, 12.681], [3.954, 6.67, 9.058], [9.126, 2.367, 12.291], [10.088, 1.038, 12.133], [7.539, 0.433, 5.587], [5.524, 9.154, 5.558], [1.437, 7.354, 11.901], [8.316, 4.594, 7.999], [7.835, 9.979, 13.4], [4.426, 3.384, 8.881], [2.299, 2.133, 10.567], [7.237, 4.426, 9.168], [0.774, 1.325, 13.222], [0.412, 2.685, 6.898], [1.203, 8.597, 7.544], [1.874, 0.763, 8.523], [1.94, 2.366, 6.482], [7.339, 5.752, 10.098], [8.098, 5.974, 11.519], [10.326, 4.081, 6.333], [7.068, 9.426, 6.028], [8.041, 10.284, 8.628], [0.317, 2.795, 8.527], [5.488, 8.624, 10.196], [1.799, 0.11, 13.764], [9.375, 7.399, 7.579], [2.1, 6.208, 7.128], [9.219, 7.242, 5.961], [4.06, 9.236, 6.288], [2.875, 1.327, 7.333], [3.301, 0.141, 14.484], [3.12, 4.274, 8.553], [8.546, 5.795, 5.636], [7.688, 3.013, 11.715], [6.44, 9.934, 12.473], [1.636, 7.568, 6.355], [7.416, 7.056, 12.438], [5.764, 4.244, 8.528], [7.627, 3.149, 10.118], [3.799, 1.931, 11.215], [8.265, 1.59, 6.464], [4.189, 8.249, 9.3], [0.507, 6.808, 10.685], [4.624, 3.089, 10.441], [7.395, 10.341, 10.114], [0.289, 7.352, 5.428], [3.415, 0.221, 6.289], [9.727, 6.04, 11.294], [2.909, 8.747, 10.166], [9.588, 9.929, 8.292], [7.969, 4.518, 12.313], [4.718, 0.545, 10.872], [9.17, 10.227, 12.505], [7.849, 1.303, 8.042], [10.303, 8.498, 8.342], [2.657, 5.803, 8.602], [1.428, 5.931, 9.676], [7.112, 9.356, 7.66], [8.732, 4.411, 6.455], [4.313, 8.902, 7.839], [8.168, 8.371, 5.427], [1.087, 1.726, 9.564], [2.0, 9.873, 12.319], [10.444, 8.097, 9.883], [4.19, 2.051, 7.978], [7.878, 3.098, 5.962], [3.994, 10.045, 16.564], [7.624, 0.841, 18.411], [0.745, 6.145, 18.573], [2.357, 6.238, 16.478], [0.628, 4.478, 22.235], [2.274, 0.786, 16.712], [4.13, 4.478, 22.235], [0.629, 9.727, 22.236], [9.381, 2.068, 20.226], [4.144, 1.224, 18.511], [5.746, 0.734, 16.351], [7.629, 9.726, 22.235], [7.833, 10.117, 16.273], [4.222, 5.092, 16.557], [5.804, 7.543, 18.174], [4.131, 9.726, 22.235], [2.394, 7.531, 18.128], [5.88, 10.044, 20.416], [5.878, 2.07, 20.226], [9.381, 10.043, 20.415], [0.69, 8.637, 18.382], [9.38, 8.753, 16.666], [0.844, 4.844, 16.744], [2.379, 8.576, 21.806], [4.126, 7.286, 22.173], [0.536, 4.494, 14.888], [9.38, 3.327, 21.808], [0.48, 3.327, 18.037], [4.13, 5.911, 20.705], [7.632, 4.477, 22.236], [7.632, 7.285, 22.176], [4.131, 2.037, 22.182], [9.513, 7.361, 18.106], [2.379, 4.795, 20.417], [7.003, 8.893, 17.603], [4.145, 8.777, 18.237], [9.38, 4.791, 20.413], [5.88, 3.326, 21.809], [9.38, 8.575, 21.806], [5.633, 3.635, 16.827], [0.63, 7.285, 22.179], [4.131, 0.664, 20.71], [2.374, 7.322, 20.222], [4.089, 6.105, 18.485], [0.63, 2.036, 22.181], [2.337, 8.747, 16.481], [7.589, 4.847, 16.95], [0.591, 9.978, 16.799], [2.382, 2.074, 20.227], [5.998, 6.258, 16.654], [9.275, 2.191, 18.009], [2.38, 3.328, 21.81], [0.553, 0.863, 18.584], [0.852, 9.758, 14.752], [2.21, 2.128, 18.127], [5.881, 4.794, 20.417], [5.881, 7.319, 20.224], [6.004, 2.047, 18.043], [7.648, 6.32, 18.592], [8.808, 3.267, 16.311], [7.6, 3.398, 18.47], [7.631, 0.661, 20.708], [0.629, 5.913, 20.706], [9.484, 0.778, 16.516], [7.597, 5.191, 14.935], [7.63, 2.035, 22.178], [0.631, 0.664, 20.709], [9.477, 5.831, 16.839], [7.632, 5.91, 20.706], [9.383, 7.319, 20.224], [5.88, 8.576, 21.805], [2.381, 10.047, 20.418], [7.585, 0.728, 14.426], [5.32, 1.193, 13.866], [2.772, 3.712, 17.015], [4.814, 8.552, 15.471], [7.728, 8.814, 14.538], [4.322, 5.812, 14.723], [2.996, 7.562, 14.637], [6.347, 6.925, 14.345], [3.738, 2.09, 12.78], [9.169, 3.822, 14.261]]}, "run_times": ["melt and quench of 2 cells with the learned potential PET-MAD, 64 runs (154 atoms): 2,004 to 4,438 s each on 4 vCPUs (AMD EPYC, Intel Xeon).", "r²SCAN relaxation, 128 runs (154 atoms): 98 to 738 s each on 16 vCPUs (AMD EPYC, Intel Xeon).", "HSE06 single point, 4 runs (154 atoms): 364 to 607 s each on 16 vCPUs (AMD EPYC)."]}